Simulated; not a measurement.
{"formula": "V4PtGa", "space_group": "Cmc2_1", "property": "relaxed structure and formation energy", "method": {"name": "r²SCAN", "program": "dft", "known_error": "On alloys and other crystals with few anions or none in our tests, it missed measured formation enthalpies by 0.05 eV per atom and volumes by 1.5% on average. Its competing phases and elements may have used any of our builds. Put on one zero, their energies agreed within 0.13 meV per atom in nine of ten, but about one magnetic run in fifty ended in another state."}, "notes": ["A learned potential took the relaxation's first steps, and DFT finished it. No distortion of lower symmetry was looked for, except any that an order of spins or orbitals brings, so the crystal may be unstable against one.", "The values with spin–orbit coupling rest on a further run, with no atom moved. All the others leave it out.", "The hull is built from a list of measured and predicted phases of these elements, in the same method. Most of those were relaxed by a learned potential and then loosely by DFT, which in a few left the potential's cell as it was.", "In our tests the cohesive energies of 22 transition metals missed by 0.4 eV per atom on average, and a compound carries its elements' errors in proportion.", "The states at the Fermi level are averaged over about 0.1 eV.", "A label such as V1 counts that element's sites, in the structure's order.", "The formation energy is relative to bcc V, fcc Pt and α-Ga.", "Our list of phases has no other structure of this formula, so none was compared."], "structure": {"cell": {"a": 3.107, "b": 12.704, "c": 8.34}, "sites": [["V", "4a", 0, 0.007, 0], ["V", "4a", 0, 0.1678, 0.2278], ["V", "4a", 0, 0.3345, 0.491], ["V", "4a", 0, 0.4886, 0.7406], ["Pt", "4a", 0, 0.1604, 0.7392], ["Ga", "4a", 0, 0.3371, 0.9825]], "relaxed_in": "r²SCAN", "before_relaxation": {"source": "a calculated one from the Alexandria database", "space_group": "Cmc2_1", "cell": {"a": 3.12, "b": 12.792, "c": 8.413}, "sites": [["V", "4a", 0, 0.0077, 0], ["V", "4a", 0, 0.1679, 0.2282], ["V", "4a", 0, 0.3348, 0.4915], ["V", "4a", 0, 0.488, 0.7397], ["Pt", "4a", 0, 0.1598, 0.7389], ["Ga", "4a", 0, 0.3371, 0.9825]]}}, "values": {"formation_energy_eV_per_atom": -0.347, "energy_above_hull_meV_per_atom": 99, "cohesive_energy_eV_per_atom": 4.88, "band_gap_eV": 0.0, "states_at_fermi_level_per_eV_per_atom": 0.65, "unenhanced_sommerfeld_coefficient_mJ_per_K2_per_mol_of_atoms": 1.54, "density_g_per_cm3": 9.45, "volume_Å3_per_atom": 13.72, "magnetic_order": "none", "formation_energy_with_spin_orbit_eV_per_atom": -0.346, "band_gap_with_spin_orbit_eV": 0.0, "states_at_fermi_level_with_spin_orbit_per_eV_per_atom": 0.65, "dimensions_of_bonding": 3, "is_polar": true, "nearest_neighbours_Å": {"V–V": 2.51, "V–Pt": 2.61, "V–Ga": 2.63}, "neighbours": {"V1": "10 V at 2.54 to 3.18 Å, 2 Ga at 2.66 Å and 2 Pt at 2.92 Å", "V2": "9 V at 2.51 to 3.18 Å, 3 Ga (2 at 2.63 and 1 at 2.97 Å) and 2 Pt at 2.68 Å", "V3": "9 V (4 at 2.51 to 2.54 and 5 at 2.86 to 3.11 Å), 3 Pt (2 at 2.61 and 1 at 3.03 Å) and 2 Ga at 2.68 Å", "V4": "10 V at 2.52 to 3.11 Å, 2 Pt at 2.68 Å and 2 Ga at 2.79 and 3.09 Å", "Pt": "9 V at 2.61 to 3.03 Å, 3 Ga (2 at 2.65 and 1 at 3.03 Å) and 2 Pt at 3.11 Å", "Ga": "9 V at 2.63 to 3.09 Å, 3 Pt (2 at 2.65 and 1 at 3.03 Å) and 2 Ga at 3.11 Å"}, "lowest_mixture_of_other_formulas": [{"formula": "V12Pt3Ga", "space_group": "Pmmm", "share_of_atoms": 0.444, "formation_energy_eV_per_atom": -0.441, "structure_is_by_analogy": true}, {"formula": "V6PtGa5", "space_group": "Immm", "share_of_atoms": 0.333, "formation_energy_eV_per_atom": -0.423, "structure_is_from": "Alexandria"}, {"formula": "V3Pt", "space_group": "Pm-3n", "share_of_atoms": 0.222, "formation_energy_eV_per_atom": -0.492, "structure_is_from": "the Materials Project"}], "energy_above_that_mixture_meV_per_atom": 99}, "notes_on_the_results": {"notes": ["No lower state came from starting with parallel or opposed spins."]}, "run_times": {"relaxation_and_ground_state": ["The learned potential PET-OMat, first guess at the structure, which DFT may not use (12 atoms): 10 s on 4 vCPUs (Intel Xeon).", "r²SCAN single point, 10 runs (12 atoms): from 37 s (240 k-points, light settings) to 2.4 min (240 k-points, spin-polarised, light settings) on 4 vCPUs (Intel Xeon), summing to 16 min.", "r²SCAN single point, 9 runs: from 32 s (12 atoms, 640 k-points) to 63 s (24 atoms, 120 k-points, spin-polarised, light settings) on 16 vCPUs, summing to 7.1 min.", "r²SCAN relaxation (12 atoms, 270 k-points, 8 steps): 19 s on 16 vCPUs (AMD EPYC).", "r²SCAN single point with band energies (12 atoms, 270 k-points, bands at 242 k-points): 50 s on 16 vCPUs (Intel Xeon).", "r²SCAN single point with density of states (12 atoms, 144 k-points, 1,152-point k-mesh for the density of states): 18 s on 16 vCPUs (Intel Xeon).", "r²SCAN+SOC single point with density of states (12 atoms, 144 k-points, 1,152-point k-mesh for the density of states): 91 s on 16 vCPUs (Intel Xeon).", "Together these used 3.8 vCPU-hours."]}}